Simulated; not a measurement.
{"formula": "YCl3", "space_group": "C2/m", "property": "relaxed structure and ground state", "method": {"name": "MS2", "program": "VASP 6.6.1", "in_general": "The crystal is relaxed with density functional theory in VASP, a plane-wave PAW code, using MS2, a meta-GGA functional, with spin. DFT starts from a learned potential's guess (PET-MAD or PET-OMat) where that lies near the starting structure, and from the starting structure too where the guess goes far. A few collinear magnetic orders are tried wherever a moment survives, and the relaxation keeps the starting symmetry unless such an order lowers it. All this is at 0 K, for perfectly ordered crystals, without zero-point energy, spin–orbit coupling, a Hubbard U or long-range dispersion forces. VASP gives the energies, forces and stresses, and our own optimiser moves the atoms and the cell, with the stress corrected for the finite cutoff. In our tests, runs on one structure settled in states up to 0.17 eV per atom apart, and volumes were up to 8% too small."}, "values": {"volume_Å3_per_atom": 33.04, "density_g_per_cm3": 2.45, "formation_energy_eV_per_atom": -2.458, "band_gap_eV": 5.39, "least_direct_gap_eV": 5.46, "magnetic_order": "none"}, "structure": {"cell": {"a": 6.938, "b": 11.99, "c": 6.742, "beta": 109.53}, "sites": [["Y", "4g", 0, 0.1665, 0], ["Cl", "4i", 0.2037, 0, 0.2351], ["Cl", "8j", 0.2397, 0.1847, 0.7677]], "relaxed_in": "MS2", "starting_structure": "a measured one from the Crystallography Open Database", "before_relaxation": {"space_group": "C2/m", "cell": {"a": 6.92, "b": 11.94, "c": 6.44, "beta": 111}, "sites": [["Y", "4g", 0, 0.166, 0], ["Cl", "4i", 0.211, 0, 0.247], ["Cl", "8j", 0.229, 0.179, 0.76]]}}, "measured": ["Measured at an unlisted temperature: a = 6.920 Å, b = 11.940 Å, c = 6.440 Å and β = 111.00° (Templeton and Carter, Journal of Physical Chemistry 58, 940, 1954; COD 1528118). The relaxed volume is 6.4% larger. In the measured cell, the relaxed fractional coordinates put every atom within 0.10 Å of its measured place."], "notes_on_the_results": {"notes": ["Relaxed YCl₃: space group C2/m, 8 atoms in the primitive cell, 33.04 Å³ per atom, 2.45 g/cm³", "Neighbours: Y has 6 Cl at 2.65 Å [YCl₆ octahedron, angles 82 to 96°]. Cl1 has 2 Y at 2.65 Å (98° apart). Cl2 has 2 Y at 2.65 Å (98° apart). The shortest Y–Y distance is 3.99 Å.", "The strongest bonds, judged by their lengths, form layers, and the shortest contact between those is Cl–Cl at 3.98 Å.", "Formation energy: −2.458 eV per atom, from hcp Y (space group P6_3/mmc, ferromagnetic in MS2, unlike the real metal) and Cl₂ molecules.", "Magnetism: no moments survive from a start with parallel spins.", "Band gap (MS2): 5.39 eV, indirect, from a point near k = (0, 0.33, 0) to the zone-boundary point k = (0, 1, 0). The least direct gap is 5.46 eV, at the zone-boundary point k = (0, 1, 0). Here k is in the reciprocal axes of the conventional cell."]}, "run_times": {"this_calculation": ["VASP, MS2 single point (8 atoms, 3×3×3 k-mesh, spin-polarised, light settings): 1.9 min on 4 vCPUs (AMD EPYC).", "The learned potential PET-OMat, finite-difference Hessian to precondition DFT's relaxation, 2 runs (8 atoms): 7 to 11 s each on 4 vCPUs.", "VASP, MS2 relaxation, 2 runs (8 atoms): 2.8 min (3×3×3 k-mesh, 4 steps) and 4.3 min (100 k-points, 3 steps) on 16 vCPUs.", "VASP, MS2 single point with band energies (8 atoms, 36 k-points, bands at 85 k-points): 3.1 min on 16 vCPUs (AMD EPYC).", "Together these used 2.9 vCPU-hours."]}}